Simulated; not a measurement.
{"formula": "ZnIn4P4S", "space_group": "R3m", "property": "spin–orbit splittings at the band edges", "method": {"name": "r²SCAN with spin–orbit coupling", "program": "dft", "known_error": "In our tests on 11 semiconductors with no atom heavier than tellurium, r²SCAN's split-off energies were typically 5% under the measured ones (in Carrier and Wei, arXiv:cond-mat/0403409), while its gaps are usually too narrow, and its spin splittings have had only one test against measurement (Sakano et al., arXiv:1205.3005)."}, "notes": ["The bands, and so the gap, were made self-consistent with spin–orbit coupling, with no atom moved."], "caution": "The crystal's structure or ground state is in some doubt; see the notes after the results.", "values": {"r²SCAN_gap_without_the_coupling_eV": 1.02, "r²SCAN_gap_with_the_coupling_eV": 0.98, "valence_top_at": "Γ", "conduction_bottom_at": "Γ", "valence_spin_splitting_meV": 0, "valence_spin_splitting_coefficient_α_eV_Å": "under 0.05", "conduction_spin_splitting_meV": 0, "conduction_spin_splitting_coefficient_α_eV_Å": "under 0.05"}, "structure": {"cell": {"a": 4.113, "c": 50.026}, "sites": [["Zn", "3a", 0, 0, 0], ["In", "3a", 0, 0, 0.2001], ["In", "3a", 0, 0, 0.3966], ["In", "3a", 0, 0, 0.6015], ["In", "3a", 0, 0, 0.7983], ["P", "3a", 0, 0, 0.0461], ["P", "3a", 0, 0, 0.2513], ["P", "3a", 0, 0, 0.4478], ["P", "3a", 0, 0, 0.8495], ["S", "3a", 0, 0, 0.6516]], "relaxed_in": "r²SCAN+rVV10", "starting_structure": "a calculated one, made by putting other elements into a structure from the Materials Project or the Crystallography Open Database and relaxing it with the learned potential PET-OMat"}, "ground_state": {"method": "r²SCAN+rVV10", "program": "dft", "energy_above_hull_meV_per_atom": 38, "magnetic_order": "none"}, "notes_on_the_results": {"notes": ["Without the coupling, neither edge is a threefold level that lies clear of the other bands, so no split-off energy is given.", "Spins at the valence edge: the band's two branches lie within 1 meV of each other. Near Γ they have no splitting that is linear in k, or one with a coefficient under 0.05 eV Å.", "Spins at the conduction edge: the band's two branches lie within 1 meV of each other. Near Γ they have no splitting that is linear in k, or one with a coefficient under 0.05 eV Å.", "The remaining notes are on the crystal's structure and ground state.", "At its size, the gap in r²SCAN+rVV10 is typically 20 to 40% too narrow, by our tests, and can be under half the real one."]}, "run_times": {"this_property": ["r²SCAN single point, 2 runs (10 atoms): 6 s (49 k-points) and 13 s (196 k-points) on 4 vCPUs (AMD EPYC).", "r²SCAN single point with band energies, 2 runs (10 atoms, 49 k-points): 6 s (bands at 3 k-points) and 11 s (bands at 28 k-points) on 4 vCPUs (AMD EPYC).", "r²SCAN+SOC single point with band energies (10 atoms, 49 k-points, with a search for the band edges over many further k-points): 19 s on 16 vCPUs (AMD EPYC).", "Together these used 7.5 vCPU-minutes."]}}